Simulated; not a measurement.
{"series": "N adatoms on faces of W", "what_changes": "the face", "about": "These values are gathered from the members' own records, and the series may have further members that aren't given here. A pair of members is compared in the methods that have both. The methods disagree on it if two put it in opposite orders, each by more than any stated margin, and it's otherwise too close to tell if one is within that margin. Signs are counted likewise. A percentage is null where the mean size is within the margin. Agreement between methods doesn't show that they're right.", "quantities": [{"quantity": "barrier for hopping, in the easiest direction, in eV", "methods_and_checks": ["Plane-wave PAW in the DFT code. Sites and paths were searched on a learned potential that was corrected to each member's first method, and were converged in every semilocal one, while any hybrid's values are single points. A barrier for hopping is the highest saddle on the lowest route that was found from the adatom's lowest site to a copy of it, less that site's energy. On flat faces, mostly of metals, r²SCAN+rVV10's barriers have a median error of 26% against 87 measurements, which misses our mark of 20%."], "members": [{"member": "W(100)", "note": "Its own record lists a doubt.", "r²SCAN+rVV10": 0.774, "PBEsol": 0.872, "RPBE": 0.53}, {"member": "W(110)", "r²SCAN+rVV10": 0.766, "PBEsol": 0.714, "RPBE": 0.586}, {"member": "W(211)", "note": "Its own record lists a doubt.", "PBEsol": 0.829, "r²SCAN+rVV10": 0.874, "RPBE": 0.85}], "agreement": {"margin": 0.02, "all methods": {"on_each_member's_sign": {"agree": 3, "disagree": 0}, "on_each_pair's_order": {"agree": 1, "disagree": 2}}, "PBEsol against r²SCAN+rVV10": {"on_each_member's_sign": {"agree": 3, "disagree": 0}, "on_each_pair's_order": {"agree": 1, "disagree": 1, "too_close_to_tell": 1}, "mean_difference": 0.000333, "mean_absolute_difference_as_percent_of_the_mean_size": 8.1, "mean_absolute_difference_in_changes_between_members_as_percent_of_their_mean_size": 138.9}, "RPBE against r²SCAN+rVV10": {"on_each_member's_sign": {"agree": 3, "disagree": 0}, "on_each_pair's_order": {"agree": 2, "disagree": 0, "too_close_to_tell": 1}, "mean_difference": -0.149, "mean_absolute_difference_as_percent_of_the_mean_size": 18.6, "mean_absolute_difference_in_changes_between_members_as_percent_of_their_mean_size": 203.7}}}, {"quantity": "adsorption energy, in eV", "methods_and_checks": ["Plane-wave PAW in the DFT code. Sites and paths were searched on a learned potential that was corrected to each member's first method, and were converged in every semilocal one, while any hybrid's values are single points. An adsorption energy is from the clean slab and the free atom, and is negative where the atom binds. Against 26 measured adsorption energies of metal atoms, nearly all on metals, r²SCAN+rVV10's median error is 26% (0.53 eV; always guessing the measured median gives 15%), and it binds too strongly in 21. That misses our mark of 10%."], "members": [{"member": "W(100)", "note": "Its own record lists a doubt.", "r²SCAN+rVV10": -7.275, "PBEsol": -7.929, "RPBE": -6.799}, {"member": "W(110)", "r²SCAN+rVV10": -6.976, "PBEsol": -7.491, "RPBE": -6.637}, {"member": "W(211)", "note": "Its own record lists a doubt.", "PBEsol": -7.219, "r²SCAN+rVV10": -6.611, "RPBE": -6.365}], "agreement": {"margin": 0.02, "all methods": {"on_each_member's_sign": {"agree": 3, "disagree": 0}, "on_each_pair's_order": {"agree": 3, "disagree": 0}}, "PBEsol against r²SCAN+rVV10": {"on_each_member's_sign": {"agree": 3, "disagree": 0}, "on_each_pair's_order": {"agree": 3, "disagree": 0}, "mean_difference": -0.592, "mean_absolute_difference_as_percent_of_the_mean_size": 8.5, "mean_absolute_difference_in_changes_between_members_as_percent_of_their_mean_size": 20.9}, "RPBE against r²SCAN+rVV10": {"on_each_member's_sign": {"agree": 3, "disagree": 0}, "on_each_pair's_order": {"agree": 3, "disagree": 0}, "mean_difference": 0.354, "mean_absolute_difference_as_percent_of_the_mean_size": 5.1, "mean_absolute_difference_in_changes_between_members_as_percent_of_their_mean_size": 34.6}}}]}